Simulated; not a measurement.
{"formula": "Fe3Pt12Al", "space_group": "P4/mmm", "property": "Bader charges", "method": {"name": "r²SCAN, with Bader's analysis of the density", "program": "our DFT code", "known_error": "In our tests on over 100 crystals, our DFT code's and VASP's mean charges of an element differed by 0.01 e in the median, and by about 0.3 e at most, in perchlorates, where our DFT code's match a calculation with all the electrons."}, "notes": ["Sites are numbered by element in the order of the structure's list, and are given only where an element's atoms differ by 0.05 e or more.", "A Bader charge is not an oxidation state: in a salt it's usually smaller, and in an alloy it also counts how the atoms share the space.", "Our own script averages the atoms' charges, and gives any maximum of the density on a bond between two like atoms of a non-metal or metalloid to those atoms.", "Electrons between the atoms, as in an electride, count as an atom's unless the density has a maximum there.", "The values leave out spin–orbit coupling.", "The remaining notes are on the crystal's structure and ground state.", "r²SCAN puts the magnetic metals Cr, Fe and Co too low in energy beside many of their compounds, so one that has been made can seem unstable, most of all where that element is among its competing phases.", "r²SCAN can give a metal moments that are too large, or that the real one lacks, and can choose the wrong order."], "caution": "The crystal's structure or ground state is in some doubt; see the notes after the results.", "values": {"mean_charges_e": {"Fe": 1.05, "Pt": -0.44, "Al": 2.18}, "charges_of_unlike_sites_e": {"Pt1": -0.35, "Pt2": -0.73, "Pt3": -0.36, "Pt4": -0.35, "Pt5": -0.53}, "mean_basin_volumes_Å3": {"Fe": 9.5, "Pt": 16.8, "Al": 5.1}}, "structure": {"cell": {"a": 3.88, "c": 15.588}, "sites": [["Fe", "1a", 0, 0, 0], ["Fe", "2g", 0, 0, 0.2503], ["Pt", "1c", 0.5, 0.5, 0], ["Pt", "1d", 0.5, 0.5, 0.5], ["Pt", "2h", 0.5, 0.5, 0.2501], ["Pt", "4i", 0, 0.5, 0.1249], ["Pt", "4i", 0, 0.5, 0.3749], ["Al", "1b", 0, 0, 0.5]], "relaxed_in": "r²SCAN", "starting_structure": "a calculated one from the Alexandria database"}, "ground_state": {"method": "r²SCAN", "program": "our DFT code", "energy_above_hull_meV_per_atom": 3, "magnetic_order": "antiferromagnetic"}, "notes_on_the_results": {"notes": ["The remaining notes are on the crystal's structure and ground state.", "In its magnetic order, a distortion strains the crystal by up to 0.5%, which is averaged out in the structure that is given."]}, "run_times": {"this_property": ["Our DFT code, r²SCAN single point with Bader charges (32 atoms, 576 k-points, spin-polarised): 6.9 min on 16 vCPUs (AMD EPYC)."]}}